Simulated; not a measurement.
{"series": "Loss of a proton from Ti(IV) with n × acetate, at a net charge of 0", "what_changes": "the number of ligands, n", "about": "These values are gathered from the members' own records, and the series may have further members that aren't given here. A pair of members is compared in the methods that have both. The methods disagree on it if two put it in opposite orders, each by more than any stated margin, and it's otherwise too close to tell if one is within that margin. Signs are counted likewise. A percentage is null where the mean size is within the margin. Agreement between methods doesn't show that they're right.", "quantities": [{"quantity": "pKa, with 12 outer waters", "methods_and_checks": ["Single points in def2-TZVPD and SMD water, with any CCSD(T) in a local approximation (DLPNO) and near its basis limit, on B3LYP-D4's structures and vibrations of the lowest forms that a learned potential proposed, at 25 °C. Any CCSD(T) has ωB97M-V's outer waters. All methods share their arrangements, which scatter by about 6 kJ/mol a solute, so small differences between members may be chance. Against 183 pKa values of complexes and oxoacids that were measured, or follow from measured constants, ωB97M-V's values with 12 outer waters were 1.6 powers of ten off on average (26% of their mean size), with a mean error of −0.3. The other methods' average misses were: PBE0-D3(BJ) 2.2, r²SCAN-D4 2.6, CCSD(T) 2.1 (on 81). Between like-charged cases that differ only in the ion or the ligand, the 1548 changes were off by 55% of their measured mean size, and 90% of the 1221 of a power of ten or more had the right sign. Within one oxidation state, the 563 changes were off by 80% of their measured mean size, and 85% of the 362 of a power of ten or more had the right sign. The check of ωB97M-V, whose marks were 2 powers of ten, 50% and 85%, was missed. ", "The local approximation can err more for a metal's oxo ions than for other species. On seven such reactions it was within 0.04 eV of canonical CCSD(T) for four, and off by 1.0, 2.2 and 2.3 powers of ten for the rest, the last being for HMnO₄'s pKa with no outer waters, which it puts at −2.0 against the canonical −4.3 (about 50% off)."], "members": [{"member": "n = 1", "note": "[Ti(C₂H₃O₂)(OH)₃(H₂O)] + H₂O ⇌ [TiO(C₂H₃O₂)(OH)₂(H₂O)₂]⁻ + H⁺.", "ωB97M-V": 7.4, "PBE0-D3(BJ)": 7.4, "r²SCAN-D4": 6.4}, {"member": "n = 2", "note": "[TiO(C₂H₃O₂)₂(H₂O)₂] ⇌ [Ti(C₂H₃O₂)₂(OH)₃]⁻ + H⁺.", "ωB97M-V": 5.2, "PBE0-D3(BJ)": 2.3}]}, {"quantity": "pKa, with no outer waters", "methods_and_checks": ["Single points in def2-TZVPD and SMD water, with any CCSD(T) in a local approximation (DLPNO) and near its basis limit, on B3LYP-D4's structures and vibrations of the lowest forms that a learned potential proposed, at 25 °C. Each species' form was chosen by ωB97M-V, allowing for outer waters, and so needn't be its lowest without them, or in another method. Against 184 pKa values of complexes and oxoacids that were measured, or follow from measured constants, ωB97M-V's values with no outer waters were 3.7 powers of ten off on average (61% of their mean size), with a mean error of −1.6. The other methods' average misses were: PBE0-D3(BJ) 3.7, r²SCAN-D4 3.6, LC-ωPBE-D3(BJ) 3.8, CCSD(T) 4.3 (on 98). Between like-charged cases that differ only in the ion or the ligand, the 1583 changes were off by 91% of their measured mean size, and 87% of the 1256 of a power of ten or more had the right sign. Within one oxidation state, the 564 changes were off by 118% of their measured mean size, and 85% of the 363 of a power of ten or more had the right sign. The check of ωB97M-V, whose marks were 2 powers of ten, 50% and 85%, was missed. ", "The local approximation can err more for a metal's oxo ions than for other species. On seven such reactions it was within 0.04 eV of canonical CCSD(T) for four, and off by 1.0, 2.2 and 2.3 powers of ten for the rest, the last being for HMnO₄'s pKa with no outer waters, which it puts at −2.0 against the canonical −4.3 (about 50% off)."], "members": [{"member": "n = 1", "note": "[Ti(C₂H₃O₂)(OH)₃(H₂O)] + H₂O ⇌ [TiO(C₂H₃O₂)(OH)₂(H₂O)₂]⁻ + H⁺.", "ωB97M-V": 8.1, "PBE0-D3(BJ)": 10.8, "r²SCAN-D4": 9.7, "LC-ωPBE-D3(BJ)": 10.8}, {"member": "n = 2", "note": "[TiO(C₂H₃O₂)₂(H₂O)₂] ⇌ [Ti(C₂H₃O₂)₂(OH)₃]⁻ + H⁺.", "ωB97M-V": 3.4, "PBE0-D3(BJ)": 4.3, "r²SCAN-D4": 3.5, "LC-ωPBE-D3(BJ)": 6.4}]}]}